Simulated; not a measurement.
{"property": "capture of carriers at a defect's level", "host": "α-quartz SiO₂", "formula": "SiO2", "space_group": "P3_221", "defect": "B on a site of Si next to P on a site of Si", "symbol": "B_Si–P_Si", "level": "(+1/0)", "series": ["Capture at the levels of B_Si–P_Si in α-quartz SiO₂", "Capture at the (+1/0) level of B_Si in α-quartz SiO₂, alone and with a neighbouring defect", "Capture at the (+1/0) level of P_Si in α-quartz SiO₂, alone and with a neighbouring defect"], "method": "Every value is calculated by DFT, and not measured, in our plane-wave PAW DFT code. Each is under its method's name: the screened hybrid HSE06; DD-r²SCAN, which is r²SCAN with a share of 1/ε∞ = 0.417 of unscreened exact exchange; the middle-range hybrid HISS; or plain r²SCAN, whose gap is too narrow. The cell has 144 sites, on r²SCAN's lattice, with one mean-value k-point and smooth cutoffs centred on 510 eV (HSE06 and HISS) and 540 eV (DD-r²SCAN and r²SCAN). Each charge's start came from a search of many sites, shapes and spins in r²SCAN and HSE06, on an earlier build. HSE06 relaxed those starts. To find two states that a downhill path joins, one charge's structure is then given the other charge and relaxed. Each method relaxed both states at those spins, and followed each along the line through the minima, with closed shells kept unpolarised. Lower electronic states were searched for at both minima's structures, and not at the other points. The points take a looser SCF tolerance than the default, which moved a test's energy by under 0.2 meV. Where the carrier leaves its orbital on the defect, the difference of the two curves is extended as a straight line. Levels have Kumagai and Oba's correction (Phys. Rev. B 89, 195205), and count from that method's own band edges. The ions beyond the cell are added, as a second vibration that a point charge displaces, to the relaxation energies, Huang–Rhys factors, light, barriers and cross-sections. Cross-sections follow Alkauskas, Yan and Van de Walle (Phys. Rev. B 90, 075202), on each method's anharmonic curves. All take HSE06's electron–phonon coupling with the bands within 26 meV of the edge, uncorrected for the cell's charge, and a point charge's Sommerfeld factor at HSE06's harmonic mean mass. That analysis is by our own code. There is no spin–orbit coupling, dispersion term, vibrational entropy or narrowing of the gap by vibrations.", "lab_check": {"result": "This kind missed most of the marks that were set before it was compared with measurements. Only its levels passed. The figures are HSE06's, mostly for Si, Ge and GaN, and no gate oxide or silicon nitride was checked.", "levels": "Passed in HSE06 and DD-r²SCAN, and missed in the other two. 55 of 57 were found, and missed by 0.13 eV on average (10% of the gap), and by up to 0.67. DD-r²SCAN's missed by 0.13, HISS's by 0.18 and r²SCAN's by 0.28. Differences within a host missed by 0.14 eV, which is 90% of their mean size, though those over 0.2 eV had the right sign in 93% of pairs. The only three in oxides (Ga₂O₃ and ZnO) were all about 0.4 eV too shallow (34 to 71% of their depth). HSE06's gaps of GaN and AlN are 8% too narrow, and the other hybrids' 5 to 16% too wide. Oxides' gaps may be further off.", "relaxation_energies": "Missed. 20 were too large by 0.17 eV on average (53% of the measured mean), as an offset and not a factor, and the other hybrids' were larger still. In GaN about 0.07 eV of that comes from how the measured ones are defined. Changes within a host were good to 28%, and those over 0.1 eV had the right sign in 96% of pairs. Ten phonon energies were 37% too low, largely as they leave out the ions beyond the cell.", "light": "Missed. All 16 energies were too low, by 0.45 eV on average (17%; DD-r²SCAN's missed by 12% and HISS's by 11%) and by up to 1.3 in ZnO, though changes over 0.2 eV within a host all had the right sign. Ten widths in GaN were within 11% on average, but their order was unreliable.", "cross_sections": "Missed badly. 30 of 44 got a value. The 16 that release under three times their relaxation energy were off by a median factor of 10, and by up to 10⁵. The other 14 were off by a median factor of about 6,000, and by up to 10¹⁰ or more, nearly all too low, as were all 7 at attractive centres.", "barriers": "Missed. The cross-sections' own had a value for only 11, which missed by 0.02 eV on average, or as much as their size. Of the 16 classical barriers on the curves, 8 were under 0.1 eV, and the rest were 0.12 to 2.3 eV. So a high barrier or a small cross-section here doesn't show that the real capture is slow."}, "known_error": "A random sample, of 69 levels of 25 defects, was repeated in HSE06 in a cell about twice as large, at one k-point. In gaps over 2 eV the levels moved by 0.3% of the gap on average, the relaxation energies by 1.5% of their mean and the barriers by 5% of theirs. In narrower gaps those were 1.3%, 7% and 27%, the last mostly in a few cases. Cross-sections typically moved under twofold, but at worst by over 10⁵ (in Ge). By the later, fuller set of those repeats, about one in nine distances between the minima, and one in seven Huang–Rhys factors, moved by 10% or more. Searching 26 crossings in all coordinates changed their barriers by about 20% of their mean, and lowered 5 by over 0.1 eV. In a small cell, VASP's HSE06 repeated 172 sums of the two relaxation energies to 0.3% of their mean in the wider gaps, and to 0.5% in the narrower. In one more it ended in another electronic state, and was 55% higher. A barrier that rests on an extended curve is rough. Searching 61 defects again, with three times the random moves, found a lower state at 7 of their 183 stable charges (4%).", "definitions": "Q is the mass-weighted distance along the straight line from the higher charge's minimum (x = 0) to the lower's (x = 1). A charge's relaxation energy is its energy at the other's structure above its own minimum. Its phonon energy is from the cell's curvature along Q about that minimum, and its Huang–Rhys factor counts the phonons in its relaxation. A barrier on the curves is the least classical energy at which the two states meet, with the carrier at its band's edge. Tunnelling or a crossing off the line can make a real activation energy far lower, and a repulsive centre's field adds to it. Marcus's is (released − λ)²/4λ, for the mean relaxation energy λ, where the two are within twofold. A capture is inverted if it releases more than the final charge's relaxation energy. Light's energies are vertical ones, between the level and that band's edge. They're given where they lie in the gap and both charges keep the carrier on the defect, and don't show that it glows. A width is at half height, for a Gaussian. It takes one vibration along the line for all those in the cell, and so is narrower than they would give wherever soft and stiff ones both take part. A cross-section is for direct capture by many phonons alone, into one final structure, and is the coefficient over √(3kT/m), with the density-of-states mass. It leaves out capture through excited or hydrogen-like states, other vibrations, Auger capture and light, so a real one can be far larger. The carrier is taken to be in its band, though many oxides trap holes by themselves. A host's atom between the sites, with an empty site beside it, has sometimes just swung aside by about 1 Å, with its bonds whole. A small v is a vacancy.", "notes_with_values_in_HSE06_unless_they_name_another_method": ["Some of these results are doubtful; see the notes after them."], "band_gap_eV": {"HSE06": 7.82, "DD-r²SCAN": 10.58, "HISS": 8.97, "r²SCAN": 6.61}, "level_above_valence_band_eV": {"HSE06": 0.79, "DD-r²SCAN": 2.48, "HISS": 1.28, "r²SCAN": 0.2}, "distance_between_the_minima_u½Å": {"HSE06": 2.7, "DD-r²SCAN": 4.05, "HISS": 2.19, "r²SCAN": 1.74}, "longest_move_of_an_atom_Å": {"HSE06": 0.34, "DD-r²SCAN": 0.59, "HISS": 0.24, "r²SCAN": 0.18}, "part_of_each_relaxation_energy_from_ions_beyond_the_cell_eV": 0.33, "states": [{"charge": 1, "net_spin_μB": 1, "structure_in_HSE06": "One B lies on a 4-fold site of Si, with 4 O at 1.39 to 1.51 Å. One P lies on a 4-fold site of Si, with 4 O at 1.51 to 1.54 Å. Those two atoms are 2.88 Å apart.", "relaxation_is_a_rough_one_from_an_extended_curve_in": "r²SCAN", "relaxation_energy_eV": {"HSE06": 0.99, "DD-r²SCAN": 1.66, "HISS": 1.34, "r²SCAN": 0.73}, "phonon_energy_meV": {"HSE06": 32, "DD-r²SCAN": 32, "HISS": 46, "r²SCAN": 34}, "Huang_Rhys_factor": {"HSE06": 23.0, "DD-r²SCAN": 44.0, "HISS": 25.0, "r²SCAN": 14.0}}, {"charge": 0, "net_spin_μB": 0, "structure_in_HSE06": "One B lies on a 4-fold site of Si, with 4 O at 1.42 to 1.67 Å. One P lies on a 4-fold site of Si, with 4 O at 1.48 to 1.55 Å. Those two atoms are 3.02 Å apart.", "relaxation_energy_eV": {"HSE06": 1.52, "DD-r²SCAN": 3.28, "HISS": 1.98, "r²SCAN": 0.88}, "phonon_energy_meV": {"HSE06": 38, "DD-r²SCAN": 84, "HISS": 59, "r²SCAN": 39}, "Huang_Rhys_factor": {"HSE06": 34.0, "DD-r²SCAN": 38.0, "HISS": 31.0, "r²SCAN": 17.0}}], "electron_capture": {"reaction": "B_Si–P_Si(+1) + e⁻ → B_Si–P_Si(0)", "centre": "attractive", "energy_released_eV": {"HSE06": 7.04, "DD-r²SCAN": 8.1, "HISS": 7.69, "r²SCAN": 6.41}, "barrier_rests_on_an_extended_curve_in": "HSE06 and r²SCAN", "barrier_on_the_curves_eV": {"HSE06": "over 2.5", "DD-r²SCAN": "over 2.5", "HISS": "over 2.5", "r²SCAN": "over 2.5"}, "Marcus's_barrier_eV": {"HSE06": "over 2.5", "DD-r²SCAN": "over 2.5", "HISS": "over 2.5", "r²SCAN": "over 2.5"}, "emitted_light_eV": {"HSE06": 5.51, "DD-r²SCAN": 4.82, "HISS": 5.71, "r²SCAN": 5.52}, "its_width_at_0_K_eV": {"HSE06": 0.71, "DD-r²SCAN": 0.67, "HISS": 0.84, "r²SCAN": 0.61}, "absorbed_light_that_frees_the_carrier_eV": {"DD-r²SCAN": 9.75}, "doubts_on_the_cross_section": "In HSE06 the capture releases over three times its relaxation energy, where one vibration gives far too little, and other routes usually take over. An attractive centre often captures much faster through its hydrogen-like states.", "direct_multiphonon_cross_section_at_300_K_cm²": {"HSE06": "under 1e-24", "HISS": "under 1e-24", "r²SCAN": "under 1e-24"}, "in_HSE06": {"coupling_eV_per_u½Å": 0.062, "coupling_taken_at": "B_Si–P_Si(0)", "Sommerfeld_factor_at_300_K": 25.0}}, "hole_capture": {"reaction": "B_Si–P_Si(0) + h⁺ → B_Si–P_Si(+1)", "centre": "neutral", "energy_released_eV": {"HSE06": 0.79, "DD-r²SCAN": 2.48, "HISS": 1.28, "r²SCAN": 0.2}, "barrier_rests_on_an_extended_curve_in": "DD-r²SCAN and r²SCAN", "barrier_on_the_curves_eV": {"HSE06": 0.02, "HISS": 0.0}, "Marcus's_barrier_eV": {"HSE06": 0.04, "DD-r²SCAN": 0.0, "HISS": 0.02, "r²SCAN": 0.11}, "emitted_light_eV": {"DD-r²SCAN": 0.83}, "absorbed_light_that_frees_the_carrier_eV": {"HSE06": 2.31, "DD-r²SCAN": 5.77, "HISS": 3.26, "r²SCAN": 1.08}, "doubts_on_the_cross_section": "A value over 1.0e-14 cm² passes what s-wave scattering allows at 300 K, so it only shows that the capture is very fast.", "direct_multiphonon_cross_section_at_300_K_cm²": {"HSE06": 5.2e-14, "HISS": 4.6e-14, "r²SCAN": 1.3e-15}, "its_range_among_the_hybrids_in_decades": 0.1, "in_HSE06": {"coupling_eV_per_u½Å": 0.044, "coupling_taken_at": "B_Si–P_Si(+1)", "Sommerfeld_factor_at_300_K": 1.0, "coefficient_at_300_K_cm³_per_s": 3e-07, "cross_section_cm²": {"150 K": 7.8e-14, "450 K": 3.9e-14}, "its_activation_energy_near_300_K_eV": -0.02}}, "agreement_between_methods": {"the_level_lies": {"in the gap's lower half": "HSE06, DD-r²SCAN, HISS and r²SCAN"}, "the_lower_barrier_on_the_curves_is": {"the hole's": "HSE06, DD-r²SCAN, HISS and r²SCAN"}, "the_electron's_capture_is": {"inverted": "HSE06, DD-r²SCAN, HISS and r²SCAN"}, "the_hole's_capture_is": {"not inverted": "HSE06, HISS and r²SCAN", "inverted": "DD-r²SCAN"}, "range_of_λ_among_the_hybrids_as_percent_of_its_mean": 68}, "atoms_in_HSE06": {"orbital_that_takes_the_carrier": "By Löwdin's projections at x = 0.5 and one k-point, which can make like atoms differ, it has 36% on O3 (mostly p), 35% on O2 (mostly p) and 10% on O1 (mostly p), and 2% on the half of the atoms that is furthest from the defect.", "bonds_and_near_distances_that_change_most_Å_from_+1_to_0": ["O2–O3 2.17 → 2.37", "O4–B1 1.511 → 1.672", "Si1–O2 1.669 → 1.585", "O3–Si2 1.673 → 1.594", "O3–B1 1.473 → 1.424", "O1–B1 1.387 → 1.426", "O2–B1 1.459 → 1.422"], "columns": "atom | place at x = 0, in Å from the defect's middle | move to x = 1, in Å | moments at x = 0 and 1, in μB | Bader charges likewise", "nearest_atoms": ["B1 | -1.18 0.05 -0.82 | -0.11 0.06 -0.14 | 0.01 0.00 | 2.47 2.47", "P1 | 1.18 -0.05 0.82 | -0.02 0.03 -0.04 | 0.00 0.00 | 3.95 3.93", "O1 | -2.08 -0.23 0.20 | -0.01 -0.11 -0.07 | 0.03 0.00 | -1.64 -1.66", "O2 | -1.15 -0.96 -1.88 | 0.05 0.07 -0.09 | 0.40 0.00 | -1.31 -1.66", "O3 | -1.47 1.19 -1.71 | -0.19 0.19 0.21 | 0.45 0.00 | -1.26 -1.66", "O4 | 0.20 0.30 -0.27 | 0.01 0.07 -0.01 | 0.00 0.00 | -1.59 -1.56", "O5 | 0.82 -1.33 1.56 | -0.01 0.01 -0.03 | 0.00 0.00 | -1.63 -1.64", "O6 | 2.57 -0.29 0.21 | 0.01 0.00 0.01 | 0.00 0.00 | -1.63 -1.64", "O7 | 1.28 1.09 1.86 | 0.02 -0.02 0.02 | 0.00 0.00 | -1.63 -1.64", "Si1 | -0.17 -2.04 -2.69 | -0.03 0.05 0.03 | 0.02 0.00 | 3.34 3.35", "Si2 | -2.50 2.02 -2.73 | -0.01 0.04 0.08 | 0.01 0.00 | 3.35 3.35", "O8 | -3.32 3.06 -1.85 | -0.15 0.16 -0.20 | 0.03 0.00 | -1.66 -1.68"]}, "curves_in_HSE06": {"columns": "x | Q in u½Å | the cell's energy in eV above its own minimum, of B_Si–P_Si(+1) | of B_Si–P_Si(0). Brackets mark a point that the curve leaves out, as one charge's electrons are changing their state there or before it, and a dash one that wasn't obtained.", "points": ["-1.48 | -3.99 | 2.615 | (7.236)", "-1.11 | -3.01 | 1.415 | 5.254", "-0.76 | -2.05 | 0.621 | 3.635", "-0.41 | -1.11 | 0.173 | 2.355", "0.00 | 0.00 | 0.000 | 1.190", "0.25 | 0.68 | 0.054 | 0.674", "0.50 | 1.35 | 0.197 | 0.302", "0.75 | 2.03 | 0.404 | 0.076", "1.00 | 2.70 | 0.657 | 0.000", "1.34 | 3.62 | (1.075) | 0.146", "1.68 | 4.55 | (1.634) | 0.609", "2.03 | 5.48 | – | 1.409", "2.38 | 6.44 | – | 2.606"]}, "host_crystal": {"primitive_cell_Å": ["4.9192 0.0000 0.0000", "-2.4596 4.2602 0.0000", "0.0000 0.0000 5.4160"], "supercell_matrix": [[-2, 1, 0], [-2, -3, 0], [2, 1, 2]], "nearest_image_Å": 13, "means_over_directions_in_r²SCAN": {"optical_permittivity": 2.4, "static_permittivity": 4.5, "mean_longitudinal_optical_phonon_meV": 124}, "masses_of_one_band_and_valley_in_HSE06": {"electron": {"density_of_states": 0.49, "harmonic_mean": 0.49}, "hole": {"density_of_states": 4.2, "harmonic_mean": 3.0}}}, "notes_on_the_results": {"notes_with_values_in_HSE06_unless_they_name_another_method": ["This B_Si–P_Si(0) lies 0.03 eV above the lowest that was found at that charge. The level between the two charges' lowest states is at 0.75 eV from the valence band's edge.", "In DD-r²SCAN an atom ended over 0.25 Å from its start, so the values are for another structure than HSE06's.", "In DD-r²SCAN the carrier changes its orbital on the defect between the minima. The curves keep to one orbital, so barriers beyond that change are less sure.", "A level that involves a strongly relaxed state can depend on the cell. "]}, "run_times": ["HSE06 relaxation and search for lower electronic states in our DFT code, 3 runs (144 atoms): 17 to 32 s each on one H100.", "HSE06 in our DFT code: both charges' relaxations, the points of both curves, and the searches for lower electronic states (144 atoms): 169 s on one H100.", "HSE06 relaxation of the perfect supercell, and band edges in the primitive cell, in our DFT code (144 atoms): 15 s on one H200.", "HSE06 electron–phonon couplings with the band edges in our DFT code (144 atoms): 117 s on one H100.", "DD-r²SCAN in our DFT code: both charges' relaxations, the points of both curves, and the searches for lower electronic states (144 atoms): 262 s on one H100.", "DD-r²SCAN relaxation of the perfect supercell, and band edges in the primitive cell, in our DFT code (144 atoms): 14 s on one H200.", "HISS in our DFT code: both charges' relaxations, the points of both curves, and the searches for lower electronic states (144 atoms): 196 s on one H100.", "HISS relaxation of the perfect supercell, and band edges in the primitive cell, in our DFT code (144 atoms): 24 s on one H200.", "r²SCAN in our DFT code: both charges' relaxations, the points of both curves, and the searches for lower electronic states (144 atoms): 579 s on 32 vCPUs (AMD EPYC 9755).", "r²SCAN relaxation of the perfect supercell, and band edges in the primitive cell, in our DFT code (144 atoms): 10 s on 32 vCPUs (AMD EPYC)."]}